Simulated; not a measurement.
{"formula": "YNiGe3", "space_group": "Cmmm", "property": "Seebeck coefficient against doping and temperature", "of": {"carriers": "electrons"}, "method": {"name": "Boltzmann equation at a constant relaxation time, on r²SCAN's bands with spin–orbit coupling", "program": "The DFT code and BoltzTraP2 26.3.1", "known_error": "In our tests on six undoped semimetals at 300 K, it had the wrong sign in four, and missed the measured coefficients by 9 to 177 μV/K. In later tests with the DFT code on ScAs and WSi₂, whose bands overlap by over 1 eV, it had the right signs, and missed their small coefficients by up to 7 μV/K. Our only test on a doped crystal whose bands overlap by over 0.1 eV in r²SCAN was Cu₃SbSe₄, which is really a semiconductor, and there it missed measured coefficients by up to 340 μV/K."}, "notes": ["Each mass is that of one parabolic band with as many electrons and the same conductivity or Seebeck coefficient. Those are of the electrons alone, and count the undoped crystal's own among them.", "The values without an axis are for grains of all orientations side by side.", "While one sign of carrier conducts, the coefficient depends on how the relaxation time changes with energy, and not on its length. The second set of values has scattering in proportion to the density of states, which in doped crystals missed measurements by more, nearly always falling short, and sometimes had the wrong sign. Among undoped semimetals it had the measured sign in CoSi, NbP, NbAs, TaAs and ScAs, but on r²SCAN's bands not in Fe₂VAl.", "Doping only moves the Fermi level in the static crystal's bands, which is crude at 10²¹ per cm³. Phonon drag and polarons are left out, and whether the crystal can be so doped or so heated isn't calculated."], "caution": "Some of these results are doubtful; see the notes after them.", "values": {"seebeck_coefficient_microvolt_per_K": null}, "structure": {"cell": {"a": 4.073, "b": 21.48, "c": 4.082}, "sites": [["Y", "4i", 0, 0.1685, 0], ["Ni", "4j", 0, 0.39, 0.5], ["Ge", "4i", 0, 0.4428, 0], ["Ge", "4j", 0, 0.0574, 0.5], ["Ge", "4j", 0, 0.2837, 0.5]], "relaxed_in": "r²SCAN", "starting_structure": "a calculated one from the Materials Project"}, "ground_state": {"method": "r²SCAN", "program": "dft", "energy_above_hull_meV_per_atom": 0, "magnetic_order": "none"}, "notes_on_the_results": {"notes": ["The interpolation misses further points by about 15 meV and puts a band edge 48 meV beyond every calculated level, which is more than our check allows. So the figures are only a guide, and aren't counted as this crystal's values.", "The undoped crystal's own electrons and holes change the coefficient by 10 μV/K or more up to 10²¹ per cm³ at 300 K, up to 10²¹ at 600 K and up to 10²¹ at 900 K, and the second set's often at heavier doping and lower temperature too. Those values, of which some even have their sign reversed, hang on the overlap, and on giving electrons and holes the same relaxation time.", "The bands have an overlap of 2.18 eV, against an overlap of 2.15 eV without spin–orbit coupling. A narrow gap or an overlap can change much with the method, and these results with it.", "Within 0.3 eV of their bottom, the conduction bands have minima at the zone-boundary point k = (0.5, 0.5, 0.5) (one valley). Here k is in the reciprocal axes of the conventional cell. Valleys with a barrier of under 15 meV between them count as one.", "BoltzTraP2 interpolated the bands from 817 k-points that symmetry leaves distinct, and misses further points in and around the overlap by about 15 meV.", "If the real crystal has a gap, even HSE06 may leave it too narrow or closed, since the structure was relaxed without one, which can move the bonds that set it.", "The undoped values hang on the overlap, and the coefficient above all on the assumption that electrons and holes have the same relaxation time. At 300 and 900 K the two sets disagree even in its sign, so the bands alone don't settle it.", "No doping that was calculated gives the coefficient the carriers' own sign, so they have no power factor."]}, "run_times": {"this_property": ["r²SCAN+SOC single point with band energies, 6 runs (10 atoms, 280 k-points): from 27 s (bands at 50 k-points) to 51 s (bands at 250 k-points) on 16 vCPUs (AMD EPYC), summing to 4.0 min.", "BoltzTraP2, band interpolation and Boltzmann transport (10 atoms, 16 bands, 817 irreducible k-points): 42 s on 4 vCPUs (Intel Xeon).", "BoltzTraP2, band interpolation and search for valleys (10 atoms, 16 bands, 817 irreducible k-points): 31 s on 4 vCPUs (Intel Xeon).", "Together these used 68 vCPU-minutes."]}}